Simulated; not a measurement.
{"formula": "BaSrLa2Se4", "space_group": "P2/m", "property": "Bader charges", "method": {"name": "r²SCAN+rVV10, with Bader's analysis of the density", "program": "our DFT code", "known_error": "In our tests on over 100 crystals, our DFT code's and VASP's mean charges of an element differed by 0.01 e in the median, and by about 0.3 e at most, in perchlorates, where our DFT code's match a calculation with all the electrons."}, "notes": ["A Bader charge is not an oxidation state: in a salt it's usually smaller, and in an alloy it also counts how the atoms share the space.", "Our own script averages the atoms' charges, and gives any maximum of the density on a bond between two like atoms of a non-metal or metalloid to those atoms.", "Electrons between the atoms, as in an electride, count as an atom's unless the density has a maximum there."], "values": {"mean_charges_e": {"Ba": 1.28, "Sr": 1.44, "La": 1.64, "Se": -1.5}, "mean_basin_volumes_Å3": {"Ba": 27.1, "Sr": 20.0, "La": 23.8, "Se": 36.8}}, "structure": {"cell": {"a": 7.596, "b": 4.374, "c": 7.709, "beta": 109.11}, "sites": [["Ba", "1a", 0, 0, 0], ["Sr", "1e", 0.5, 0.5, 0], ["La", "1f", 0, 0.5, 0.5], ["La", "1g", 0.5, 0, 0.5], ["Se", "2m", 0.2535, 0, 0.7405], ["Se", "2n", 0.2621, 0.5, 0.2652]], "relaxed_in": "r²SCAN+rVV10", "starting_structure": "a calculated one from the Alexandria database"}, "ground_state": {"method": "r²SCAN+rVV10", "program": "our DFT code", "energy_above_hull_meV_per_atom": 46, "magnetic_order": "none"}, "run_times": {"this_property": ["Our DFT code, r²SCAN+rVV10 single point with Bader charges (8 atoms, 384 k-points): 18 s on 16 vCPUs (AMD EPYC)."]}}